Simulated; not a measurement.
{"material": "amorphous AlLuO₃ on GaSb", "family": "amorphous insulators on silicon, germanium and other cubic channels", "design": {"channel": "GaSb", "host": "Al", "guest": "Lu", "share": 0.5, "nitrogen": 0}, "what": "one cell of amorphous AlLuO₃", "formula": "Al22Lu22O66", "method": "Quenched from the melt with the learned potential PET-MAD, which also gave the vibrations, and relaxed with its cell in r²SCAN (our DFT code). The gap with vibrations is from one snapshot, so its difference from the gap at rest is noisy. A gap is at Γ. It passes over one filled level for every 20 anions, and up to as many empty ones that are spread over fewer than ten atoms. The optical permittivity is from r²SCAN in VASP.", "check_against_measurements": {"summary": "This method failed its check, against internal photoemission from one group on 12 channels and photoemission from seven groups on silicon. Between channels, a change in the insulator's conduction edge over the channel's valence edge was 0.68 eV off (root mean square), where 0.5 was allowed and predicting no change gives 0.70. A change of insulator was 0.69 eV off for electrons, against 0.64, and 0.87 for holes, against 0.92. Without silica, both were about twice as far off as predicting no change. Against internal photoemission, the conduction edges of insulators other than silica lay 0.5 eV too low on silicon, on average, and 0.5 eV too high on germanium. Barriers for holes were 0.7 eV too high on average, and Al₂O₃'s and HfO₂'s on silicon 0.9 to 2.3 eV too high. Nine of the alloy channels weren't compared, SiGe among them. The channel's gap, which the barrier for electrons subtracts, is unchecked, as are the density, the permittivity and the bonds.", "properties": {}}, "caveats": ["By our own rule, a cell is partly crystallised if its cations' strongest Bragg peak is over half a perfect crystal's. Glassy ones have 0.15 to 0.4 of it, and some lie between.", "The hybrid's gaps of these glasses can miss those of real films by about 2 eV either way. Silica's is 9.9 eV against a measured 8.9 (Afanas'ev and Stesmans, 2000)."], "quench_ps": 15.0, "partly_crystallised": false, "density_g_cm3": 6.652, "optical_permittivity_zz": 3.244, "gap_ev": {"r2scan": 4.157, "hse06": 5.334, "dielectric_dependent_pbe0": 6.631, "dielectric_dependent_pbe0_with_vibrations": 6.422}, "cations": {"Al": {"anions_around": 4.364, "median_bond_angstrom": 1.791}, "Lu": {"anions_around": 6.636, "median_bond_angstrom": 2.255}}, "largest_force_left_ev_angstrom": 0.013, "structure_from_learned_potential": {"lattice_angstrom": [[11.103, 0.0, 0.0], [0.0, 11.103, 0.0], [0.0, 0.0, 11.103]], "sites_fractional": [["Al", 0.7266, 0.2031, 0.4939], ["O", 0.6685, 0.5452, 0.9304], ["O", 0.5142, 0.1563, 0.2196], ["Al", 0.8012, 0.0111, 0.6852], ["O", 0.098, 0.3145, 0.385], ["O", 0.0134, 0.6364, 0.2747], ["O", 0.1867, 0.1896, 0.1768], ["Lu", 0.7058, 0.4181, 0.2784], ["O", 0.6168, 0.7955, 0.9383], ["O", 0.0765, 0.0224, 0.0556], ["O", 0.2071, 0.8872, 0.8189], ["O", 0.9008, 0.384, 0.2623], ["O", 0.82, 0.0685, 0.1805], ["O", 0.2574, 0.6313, 0.9286], ["Lu", 0.6515, 0.7272, 0.7526], ["Al", 0.1202, 0.2262, 0.8032], ["Lu", 0.201, 0.4614, 0.0218], ["O", 0.5999, 0.3469, 0.8243], ["Al", 0.8536, 0.6662, 0.2484], ["Lu", 0.9509, 0.8845, 0.4875], ["O", 0.8103, 0.7505, 0.5814], ["Al", 0.6815, 0.2474, 0.7344], ["Al", 0.4957, 0.0739, 0.0781], ["O", 0.2498, 0.1404, 0.7622], ["Lu", 0.1377, 0.7124, 0.8078], ["O", 0.7465, 0.3223, 0.0662], ["O", 0.5493, 0.1383, 0.7235], ["O", 0.0447, 0.6955, 0.64], ["O", 0.1191, 0.8354, 0.1881], ["Lu", 0.8732, 0.628, 0.9688], ["Lu", 0.4091, 0.2579, 0.8054], ["O", 0.4579, 0.2003, 0.9855], ["O", 0.5542, 0.7736, 0.5879], ["O", 0.8463, 0.9509, 0.9754], ["Al", 0.7027, 0.8971, 0.0317], ["Al", 0.3027, 0.9911, 0.743], ["O", 0.3318, 0.2816, 0.3858], ["Lu", 0.2313, 0.3705, 0.5488], ["O", 0.0011, 0.0123, 0.3468], ["O", 0.8219, 0.6098, 0.7794], ["O", 0.965, 0.2494, 0.0949], ["Lu", 0.5631, 0.3628, 0.0115], ["Al", 0.217, 0.3051, 0.2787], ["O", 0.2367, 0.5568, 0.6958], ["O", 0.7969, 0.7652, 0.1111], ["Al", 0.9245, 0.3459, 0.6389], ["Al", 0.4379, 0.671, 0.608], ["Lu", 0.9394, 0.9172, 0.175], ["Lu", 0.5405, 0.9799, 0.5637], ["O", 0.8837, 0.2489, 0.5206], ["Al", 0.0946, 0.1824, 0.0383], ["O", 0.4395, 0.7076, 0.0916], ["O", 0.0065, 0.1483, 0.8788], ["Lu", 0.8231, 0.1494, 0.9938], ["Al", 0.8972, 0.6338, 0.6409], ["Al", 0.8943, 0.3968, 0.1027], ["O", 0.0809, 0.3153, 0.6792], ["Al", 0.5863, 0.0222, 0.8252], ["O", 0.3348, 0.9752, 0.589], ["O", 0.5813, 0.8974, 0.3937], ["O", 0.3749, 0.961, 0.0825], ["O", 0.3203, 0.9377, 0.3469], ["O", 0.4398, 0.9557, 0.8183], ["O", 0.5992, 0.9266, 0.1547], ["O", 0.559, 0.1366, 0.4527], ["O", 0.445, 0.6708, 0.7735], ["O", 0.2608, 0.4356, 0.1986], ["O", 0.7412, 0.2267, 0.3384], ["O", 0.6558, 0.308, 0.5885], ["O", 0.9465, 0.9541, 0.6829], ["O", 0.8436, 0.8114, 0.3348], ["O", 0.6212, 0.535, 0.6633], ["Lu", 0.0117, 0.9523, 0.8751], ["O", 0.5657, 0.6693, 0.2914], ["Lu", 0.4515, 0.8249, 0.2503], ["Lu", 0.4153, 0.5346, 0.305], ["Lu", 0.663, 0.0444, 0.2954], ["O", 0.9992, 0.4863, 0.0135], ["O", 0.1753, 0.2879, 0.9412], ["Lu", 0.2191, 0.9971, 0.1941], ["Lu", 0.3957, 0.8072, 0.944], ["O", 0.7529, 0.0438, 0.5359], ["O", 0.8155, 0.3576, 0.7558], ["O", 0.3032, 0.7455, 0.5715], ["O", 0.7705, 0.1269, 0.7899], ["O", 0.1274, 0.7992, 0.4464], ["O", 0.404, 0.3574, 0.6369], ["O", 0.8036, 0.5463, 0.1389], ["Al", 0.4821, 0.237, 0.3593], ["Al", 0.2712, 0.875, 0.4809], ["O", 0.3009, 0.6902, 0.3022], ["O", 0.7901, 0.5749, 0.37], ["Lu", 0.9893, 0.4839, 0.394], ["O", 0.1695, 0.5308, 0.4615], ["Al", 0.7059, 0.4749, 0.7884], ["O", 0.6724, 0.9242, 0.7306], ["Al", 0.177, 0.6485, 0.5619], ["Al", 0.1471, 0.7257, 0.2951], ["Lu", 0.9374, 0.1961, 0.3128], ["Al", 0.537, 0.4246, 0.5632], ["O", 0.5466, 0.3831, 0.3938], ["O", 0.4445, 0.5523, 0.5053], ["O", 0.9276, 0.4929, 0.5775], ["O", 0.9988, 0.7587, 0.9154], ["Al", 0.3459, 0.5533, 0.8149], ["O", 0.5474, 0.4708, 0.1646], ["O", 0.6304, 0.0459, 0.9758], ["Lu", 0.6154, 0.6434, 0.0919], ["Lu", 0.679, 0.7318, 0.4363], ["O", 0.3779, 0.4299, 0.9045]]}, "structure_after_r2scan": {"lattice_angstrom": [[10.86, -0.126, 0.17], [-0.126, 11.344, -0.109], [0.17, -0.109, 11.147]], "sites_fractional": [["Al", 0.7203, 0.2046, 0.4908], ["O", 0.6723, 0.5432, 0.9377], ["O", 0.5128, 0.1521, 0.2169], ["Al", 0.7987, 0.0236, 0.6877], ["O", 0.099, 0.3034, 0.3714], ["O", 0.0241, 0.628, 0.2816], ["O", 0.2024, 0.1858, 0.1599], ["Lu", 0.7059, 0.4205, 0.2806], ["O", 0.6171, 0.7938, 0.9337], ["O", 0.0766, 0.0203, 0.0517], ["O", 0.1998, 0.8924, 0.816], ["O", 0.904, 0.3826, 0.2617], ["O", 0.8251, 0.0703, 0.1806], ["O", 0.2592, 0.6422, 0.9391], ["Lu", 0.6607, 0.7368, 0.7458], ["Al", 0.1132, 0.2249, 0.7977], ["Lu", 0.2063, 0.4626, 0.0235], ["O", 0.5906, 0.3556, 0.8224], ["Al", 0.866, 0.658, 0.2467], ["Lu", 0.9485, 0.9017, 0.4793], ["O", 0.8175, 0.7497, 0.5818], ["Al", 0.674, 0.2557, 0.7341], ["Al", 0.4717, 0.0937, 0.0733], ["O", 0.2442, 0.141, 0.7498], ["Lu", 0.1448, 0.7147, 0.8086], ["O", 0.7492, 0.3192, 0.0634], ["O", 0.5383, 0.1476, 0.726], ["O", 0.0579, 0.6725, 0.6427], ["O", 0.1139, 0.8337, 0.1876], ["Lu", 0.8775, 0.6181, 0.9662], ["Lu", 0.3965, 0.271, 0.8085], ["O", 0.4501, 0.216, 0.9857], ["O", 0.5583, 0.7775, 0.5868], ["O", 0.8371, 0.9516, 0.9742], ["Al", 0.6868, 0.9074, 0.0177], ["Al", 0.3013, 0.9948, 0.7453], ["O", 0.3274, 0.2549, 0.377], ["Lu", 0.228, 0.3281, 0.5377], ["O", 0.0144, 0.0209, 0.3337], ["O", 0.8204, 0.6094, 0.7739], ["O", 0.9743, 0.2508, 0.0939], ["Lu", 0.5671, 0.3756, 0.013], ["Al", 0.2245, 0.2966, 0.267], ["O", 0.2486, 0.5536, 0.7168], ["O", 0.8237, 0.7448, 0.1132], ["Al", 0.9188, 0.3487, 0.6319], ["Al", 0.4416, 0.6731, 0.6118], ["Lu", 0.9313, 0.9098, 0.1641], ["Lu", 0.5409, 0.98, 0.564], ["O", 0.8815, 0.252, 0.513], ["Al", 0.103, 0.1772, 0.0318], ["O", 0.4412, 0.7137, 0.0944], ["O", 0.0034, 0.1449, 0.8807], ["Lu", 0.8257, 0.1509, 0.9987], ["Al", 0.9016, 0.6313, 0.6348], ["Al", 0.8994, 0.3952, 0.1019], ["O", 0.0722, 0.3078, 0.6747], ["Al", 0.5817, 0.0388, 0.8258], ["O", 0.3358, 0.9622, 0.5937], ["O", 0.5844, 0.9009, 0.3946], ["O", 0.3754, 0.9648, 0.0944], ["O", 0.3158, 0.933, 0.3538], ["O", 0.4335, 0.9666, 0.8286], ["O", 0.624, 0.8962, 0.1615], ["O", 0.5564, 0.134, 0.4524], ["O", 0.4483, 0.6855, 0.7771], ["O", 0.2641, 0.4317, 0.2001], ["O", 0.7346, 0.2271, 0.335], ["O", 0.6512, 0.3107, 0.5871], ["O", 0.944, 0.9645, 0.682], ["O", 0.8533, 0.8106, 0.3335], ["O", 0.6133, 0.5371, 0.6673], ["Lu", 0.0093, 0.949, 0.8703], ["O", 0.5598, 0.6751, 0.2964], ["Lu", 0.4492, 0.8274, 0.253], ["Lu", 0.4119, 0.5402, 0.3138], ["Lu", 0.6584, 0.0427, 0.2866], ["O", 0.0068, 0.4816, 0.0075], ["O", 0.1827, 0.2872, 0.9298], ["Lu", 0.2027, 0.9998, 0.2147], ["Lu", 0.3983, 0.813, 0.9516], ["O", 0.7528, 0.052, 0.5394], ["O", 0.8107, 0.3626, 0.7525], ["O", 0.2983, 0.7327, 0.5708], ["O", 0.7558, 0.1348, 0.7968], ["O", 0.1165, 0.8146, 0.4451], ["O", 0.3956, 0.3515, 0.6305], ["O", 0.8115, 0.5354, 0.1392], ["Al", 0.485, 0.2317, 0.3591], ["Al", 0.2676, 0.8632, 0.487], ["O", 0.2958, 0.6922, 0.3114], ["O", 0.786, 0.5782, 0.3669], ["Lu", 0.0035, 0.4757, 0.3909], ["O", 0.1864, 0.4987, 0.4747], ["Al", 0.7017, 0.4817, 0.787], ["O", 0.6673, 0.9346, 0.7327], ["Al", 0.1944, 0.6094, 0.5818], ["Al", 0.1434, 0.7356, 0.2998], ["Lu", 0.9343, 0.1968, 0.3051], ["Al", 0.5322, 0.4261, 0.5641], ["O", 0.5382, 0.3797, 0.395], ["O", 0.45, 0.5553, 0.5088], ["O", 0.9237, 0.4905, 0.5683], ["O", 0.9919, 0.76, 0.9053], ["Al", 0.3567, 0.5663, 0.8302], ["O", 0.55, 0.4784, 0.1708], ["O", 0.6125, 0.0465, 0.9837], ["Lu", 0.6211, 0.6536, 0.101], ["Lu", 0.6832, 0.7364, 0.4316], ["O", 0.3826, 0.4431, 0.9131]]}, "run_times": ["r²SCAN and HSE06 on the channel's crystal in our DFT code (8 atoms): 64 s on 16 vCPUs (AMD EPYC).", "melt, quench and vibrations of the glass with PET-MAD, 6 runs (110 atoms): 2,992 to 3,443 s each on 4 vCPUs (AMD EPYC).", "r²SCAN relaxation of the glass in our DFT code, 6 runs (110 atoms): 153 to 963 s each on 16 vCPUs (AMD EPYC, Intel Xeon).", "levels of the glass in our DFT code, once with HSE06 and twice with dielectric-dependent PBE0, 6 runs (110 atoms): 305 to 1,086 s each on 16 vCPUs (AMD EPYC, Intel Xeon).", "melt and quench of the insulator on the channel with PET-MAD, 10 runs (265 atoms): 640 to 1,580 s each on 16 vCPUs (AMD EPYC, Intel Xeon).", "r²SCAN relaxation of the stack in our DFT code, 10 runs (265 atoms): 433 to 1,292 s each on 16 vCPUs (AMD EPYC, Intel Xeon)."]}